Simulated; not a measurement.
{"reaction": "[TiO(H₃PO₄)(H₂O)₄]²⁺ + H₃PO₄ ⇌ [Ti(H₂PO₄)(H₃PO₄)(OH)(H₂O)₃]²⁺ + H₂O", "what": "Exchange of hydroxide, oxide or water for H₃PO₄, to give Ti(IV) with 2 × phosphate, at a net charge of +2", "ligand": {"name": "phosphate", "as_a_neutral_molecule": "H₃PO₄", "SMILES_without_its_movable_protons,_and_with_its_donors_numbered": "[O-:1]P([O-:2])([O-:3])=[O:4]"}, "about": "An equilibrium in water at 25 °C and infinite dilution, of the sort that decides what wet etches, cleans and polishes dissolve and keep in solution. A complex here has one central atom, and is given in its lowest form found, with whatever number of bound waters that has. Ions and ligands are crossed to fill series, so many of these species would really precipitate, polymerise or react further, or form too slowly to be seen, and none of that is considered.", "series": ["Exchange of hydroxide, oxide or water for H₃PO₄, to give M(IV) with 2 × phosphate, at a net charge of +2", "Exchange of hydroxide, oxide or water for L, with a charge of 0, to give Ti(IV) with 2 × L, at a net charge of +2", "Exchange of hydroxide, oxide or water for H₃PO₄, to give Ti(IV) with n × phosphate, at a net charge of +2", "Exchange of hydroxide, oxide or water for H₃PO₄, to give Ti(IV) with 2 × phosphate, at a net charge of q"], "method": {"solvent": "There are two models of the water, both inside a continuum. The fuller one gives each solute 12 explicit outer waters, beyond any that are bound to its centre. The other has no outer waters. The continuum has no hydrogen bonds, and hydrates small or highly charged ions too weakly, so without outer waters a reaction that neutralises charge is often too favourable by many powers of ten.", "structures": "The learned potential OrbMol-v2, with a cheap continuum and corrections from DFT, searched the number of bound waters, the donors, the protons' places, the shape and the conformation. The lowest forms were then relaxed in B3LYP-D4 by PySCF, in C-PCM water with SMD's radii, with def2-SVP on H to F, def2-TZVP on heavier atoms (less the main groups' f functions), and diffuse functions on N, chalcogens and halogens. They were ranked by their free energy in ωB97M-V, the main method, less 8 kJ/mol for each bound water, which is our estimate of its gain from outer waters. The lowest was given outer waters, as were any close second and any likely form with one or two more bound waters, which may last only among outer ones. The lowest of those was then taken, by that method and the potential's vibrations, or by DFT's own where those were in doubt. It's used in every method. The model with no outer waters uses the form from which that cluster was begun, which needn't be its own lowest. Except under its clusters, a species is described below as it is with no outer waters.", "outer_waters": "The learned potential searched about 250 arrangements of the outer waters on that form, and B3LYP-D4 relaxed the whole of the likeliest cluster in which the solute keeps its protons and ligands. Its vibrations are from one-sided differences of DFT's forces, less the potential's estimate of their anharmonic error. A solute X has the chemical potential of X(H₂O)₁₂, less that of (H₂O)₁₂ at a twelfth of the liquid's concentration. One minimum so stands for the liquid's many arrangements. Bound waters may come off as it relaxes, which leaves more than 12 outer ones, and those further ones are subtracted at water's own chemical potential. The solute's conformation isn't searched again among the waters, so it may keep an inner hydrogen bond that they would really open. A free ligand, or an ion with only water's ligands, usually has the mean of two or three independent searches. Any CCSD(T) value with outer waters is ωB97M-V's, plus what CCSD(T) changes in the reaction without them, in which each proton is for this counted as H₃O⁺ less H₂O. There is none if a species has another form among the waters.", "free_energies": "All methods share the terms for nuclear motion: a rigid rotor with B3LYP-D4's unscaled harmonic vibrations, from differences of its forces, with Grimme's free-rotor entropy for modes under about 100 cm⁻¹. Small imaginary wavenumbers, which waters' nearly free turns often give, count as real. The terms include the spin's multiplicity and the symmetry number, which for a complex and its clusters is that of its donors on the nearest ideal polyhedron, halved if it's chiral and its ligand isn't. A linear complex has the whole molecule's, if that is larger. Other forms, conformers and orbital degeneracy aren't counted. Solutes are at 1 mol/L, and water is the pure liquid.", "stand_ins": "So it searched again, with a closed-shell element standing in for the centre, for the outer waters of [TiO(H₃PO₄)(H₂O)₄]²⁺, and for the outer waters of [Ti(H₂PO₄)(H₃PO₄)(OH)(H₂O)₃]²⁺. DFT relaxed both results with the real element, and the second was taken if it was clearly lower or a new form.", "energies": "Final energies are single points by PySCF, in the def2-TZVPD basis with density fitting, in SMD's continuum of water at 25 °C, with SMD18's radii for Br and I and at least 2 Å for each metal. Elements past Kr have def2's scalar-relativistic core potentials, and there is no other relativity, no spin–orbit coupling and no counterpoise correction. The second continuum is C-PCM, with 1.2 times the van der Waals radii (1.32 Å for H, and at least 2.4 Å for metals) and no surface tensions. The values in a vacuum are on the same structures. There most ions with two or more negative charges don't bind their last electrons, which only the basis holds in.", "water": "With outer waters, a water molecule's chemical potential is the step from (H₂O)₁₂ to (H₂O)₁₃, by the means of about 16 searches of each. Without them, it's that of one molecule in the continuum, at 55.34 mol/L.", "properties": "Charges, spins and Wiberg's bond orders are of ωB97M-V's orbitals in SMD, in intrinsic atomic orbitals that are built on the free atoms' Hartree–Fock orbitals. The frontier levels are that calculation's too, where the lowest empty one is often a diffuse state, and the dipole is about the centre of mass.", "tests": "Of 464 species that were searched again with twice the starts, 13 came out over 14 kJ/mol lower with outer waters, which is 2.5 powers of ten in a constant, and 13 as much higher. The largest fall was 25 kJ/mol. Of 925 searches of outer waters on ions that had several, 1 ended over 25 kJ/mol above their middle one, or the lower of two. Such a stray is left out, but wouldn't be noticed in a complex with a ligand, which nearly always has only one. In 189 reactions with no outer waters, ωB97M-V/def2-QZVPPD was 2.9 kJ/mol from the main method on average (4.2% of their free energies' mean size). In 189 reactions with no outer waters, ωB97M-V by Psi4 was 0.9 kJ/mol from the main method on average (1.3% of their free energies' mean size).", "runs": "The runs below include those on rival forms, whose warnings needn't apply to the forms that are used."}, "results": [{"model": "with 12 outer waters", "equation": "[TiO(H₃PO₄)(H₂O)₄]²⁺ + H₃PO₄ ⇌ [Ti(H₂PO₄)(H₃PO₄)(OH)(H₂O)₃]²⁺ + H₂O", "known_error": "We found too few measured constants of this sort to check it. As a rough guide, this is the check of our binding constants. Against 553 binding constants that were measured, or follow from measured constants, ωB97M-V's values with 12 outer waters were 2.5 powers of ten off on average (50% of their mean size), with a mean error of +1.8.", "scatter": "Independent searches of one solute's outer waters scatter by about 6 kJ/mol, which here is a standard deviation of about 1.5 in the value.", "log₁₀ K of exchange": {"ωB97M-V": 1.1, "PBE0-D3(BJ)": 1.6, "r²SCAN-D4": 1.5}, "agreement": "The 3 methods agree in sign, and span 0.5, or 45% of ωB97M-V's value. They share the structures and the model of the water, whose errors aren't in that spread."}, {"model": "with no outer waters", "equation": "[TiO(H₃PO₄)(H₂O)₄]²⁺ + H₃PO₄ ⇌ [Ti(H₂PO₄)(H₃PO₄)(OH)(H₂O)₃]²⁺ + H₂O", "known_error": "We found too few measured constants of this sort to check it. As a rough guide, this is the check of our binding constants. Against 553 binding constants that were measured, or follow from measured constants, ωB97M-V's values with no outer waters were 9.3 powers of ten off on average (185% of their mean size), with a mean error of +9.3.", "log₁₀ K of exchange": {"ωB97M-V": 4.1, "PBE0-D3(BJ)": 5.5, "r²SCAN-D4": 6.4, "LC-ωPBE-D3(BJ)": 3.9}, "agreement": "The 4 methods agree in sign, and span 2.5, or 61% of ωB97M-V's value. They share the structures and the model of the water, whose errors aren't in that spread.", "in_another_continuum": {"ωB97M-V in C-PCM": 5.6}}], "free_energy's_parts_kJ_per_mol": {"ωB97M-V energy in a vacuum": -183.2, "ωB97M-V SMD solvation": 135.5, "B3LYP-D4 nuclear motion, with spin and symmetry": 24.1, "total with no outer waters": -23.6, "ωB97M-V change to the model with outer waters": 17.5, "total with 12 outer waters": -6.1}, "species": [{"species": "[TiO(H₃PO₄)(H₂O)₄]²⁺", "spin": "singlet", "coordination_number": 6, "shape": "distorted octahedral", "opposite_each_other": ["H₂O and H₂O", "H₂O and O", "H₂O and phosphoryl O of H₃PO₄"], "bonds_to_the_centre": [{"donor": "phosphoryl O of H₃PO₄", "B3LYP-D4_lengths_Å": [2.002], "ωB97M-V_bond_orders": [0.49]}, {"donor": "O", "B3LYP-D4_lengths_Å": [1.61], "ωB97M-V_bond_orders": [2.12]}, {"donor": "H₂O", "B3LYP-D4_lengths_Å": [2.077, 2.082, 2.083, 2.616], "ωB97M-V_bond_orders": [0.39, 0.39, 0.38, 0.1]}], "ωB97M-V_charges_e": {"Ti": 1.45, "H₃PO₄": 0.21, "H₂O, on average": 0.22, "O": -0.53}, "the_ligands'_movable_protons_are_on": {"phosphoryl O": 3}, "most_positive_proton": {"on": "O", "ωB97M-V_charge_e": 0.458, "B3LYP-D4_bond_length_Å": 0.976}, "ωB97M-V_levels_eV": {"highest filled": -12.081, "lowest empty": -0.117}, "ωB97M-V_dipole_D": 17.17, "ωB97M-V_SMD_solvation_energy_kJ_per_mol": -987.0, "B3LYP-D4_zero_point_energy_kJ_per_mol": 399.5, "symmetry_number": 1, "searched": {"relaxations by the learned potential": 660, "constitutions ranked by DFT": 78, "forms that DFT began to relax": 17}, "other_forms": [{"form": "[TiO(H₃PO₄)(H₂O)₅]²⁺", "spin": "singlet", "shape": "pentagonal bipyramidal", "donors": {"phosphoryl O of H₃PO₄": 1, "O": 1, "H₂O": 5}, "the_ligands'_movable_protons_are_on": {"phosphoryl O": 3}, "free_energy_above_it_with_no_outer_waters_kJ_per_mol": {"ωB97M-V": 23.5, "PBE0-D3(BJ)": 30.1, "r²SCAN-D4": 18.3, "LC-ωPBE-D3(BJ)": 33.9}}], "forms_compared_with_outer_waters": {"about": "Each is from its own search, and as DFT left it. Their free energies are by ωB97M-V and the learned potential's vibrations, and are unsure by about 10 kJ/mol. ", "forms": [{"form": "[TiO(H₃PO₄)(H₂O)₄]²⁺", "spin": "singlet", "shape": "octahedral", "donors": {"phosphoryl O of H₃PO₄": 1, "H₂O": 4, "O": 1}, "the_ligands'_movable_protons_are_on": {"phosphoryl O": 3}, "free_energy_kJ_per_mol": 0}, {"form": "[TiO(H₃PO₄)(H₂O)₅]²⁺", "spin": "singlet", "shape": "pentagonal bipyramidal", "donors": {"phosphoryl O of H₃PO₄": 1, "H₂O": 5, "O": 1}, "the_ligands'_movable_protons_are_on": {"phosphoryl O": 3}, "free_energy_kJ_per_mol": 42}]}, "its_clusters_with_outer_waters": [{"hydrogen_bonds_given_to_the_outer_waters": 10, "hydrogen_bonds_taken_from_them": 3, "ωB97M-V_charge_on_them_e": 0.88, "B3LYP-D4_bonds_to_the_centre_Å": {"phosphoryl O of H₃PO₄": [2.015], "O": [1.639], "H₂O": [2.035, 2.046, 2.05, 2.686]}, "ωB97M-V_chemical_potential_less_that_with_no_outer_waters_kJ_per_mol": -79.2}]}, {"species": "H₃PO₄", "spin": "singlet", "the_ligands'_movable_protons_are_on": {"phosphoryl O": 3}, "most_positive_proton": {"on": "O", "ωB97M-V_charge_e": 0.447, "B3LYP-D4_bond_length_Å": 0.974}, "ωB97M-V_most_negative_donor's_charge_e": -1.07, "ωB97M-V_levels_eV": {"highest filled": -11.411, "lowest empty": 0.732}, "ωB97M-V_dipole_D": 5.22, "ωB97M-V_SMD_solvation_energy_kJ_per_mol": -77.8, "B3LYP-D4_zero_point_energy_kJ_per_mol": 125.3, "symmetry_number": 1, "searched": {"relaxations by the learned potential": 176, "constitutions ranked by DFT": 1, "forms that DFT began to relax": 5}, "its_clusters_with_outer_waters": [{"hydrogen_bonds_given_to_the_outer_waters": 3, "hydrogen_bonds_taken_from_them": 3, "ωB97M-V_charge_on_them_e": 0.23, "ωB97M-V_chemical_potential_less_that_with_no_outer_waters_kJ_per_mol": -22.8}, {"hydrogen_bonds_given_to_the_outer_waters": 3, "hydrogen_bonds_taken_from_them": 5, "ωB97M-V_charge_on_them_e": 0.2, "ωB97M-V_chemical_potential_less_that_with_no_outer_waters_kJ_per_mol": -31.6}, {"hydrogen_bonds_given_to_the_outer_waters": 3, "hydrogen_bonds_taken_from_them": 4, "ωB97M-V_charge_on_them_e": 0.23, "ωB97M-V_chemical_potential_less_that_with_no_outer_waters_kJ_per_mol": -32.0}]}, {"species": "[Ti(H₂PO₄)(H₃PO₄)(OH)(H₂O)₃]²⁺", "spin": "singlet", "coordination_number": 6, "shape": "octahedral", "opposite_each_other": ["H₂O and OH", "H₂O and phosphoryl O of H₂PO₄", "H₂O and phosphoryl O of H₃PO₄"], "bonds_to_the_centre": [{"donor": "phosphoryl O of H₂PO₄", "B3LYP-D4_lengths_Å": [1.878], "ωB97M-V_bond_orders": [0.77]}, {"donor": "phosphoryl O of H₃PO₄", "B3LYP-D4_lengths_Å": [1.928], "ωB97M-V_bond_orders": [0.63]}, {"donor": "OH", "B3LYP-D4_lengths_Å": [1.75], "ωB97M-V_bond_orders": [1.3]}, {"donor": "H₂O", "B3LYP-D4_lengths_Å": [2.059, 2.109, 2.154], "ωB97M-V_bond_orders": [0.42, 0.36, 0.31]}], "ωB97M-V_charges_e": {"Ti": 1.54, "H₂PO₄": -0.31, "H₃PO₄": 0.28, "OH": -0.15, "H₂O, on average": 0.22}, "the_ligands'_movable_protons_are_on": {"phosphoryl O": 5}, "most_positive_proton": {"on": "O", "ωB97M-V_charge_e": 0.46, "B3LYP-D4_bond_length_Å": 0.976}, "ωB97M-V_levels_eV": {"highest filled": -11.72, "lowest empty": -1.056}, "ωB97M-V_dipole_D": 18.37, "ωB97M-V_SMD_solvation_energy_kJ_per_mol": -898.5, "B3LYP-D4_zero_point_energy_kJ_per_mol": 464.5, "symmetry_number": 0.5, "searched": {"relaxations by the learned potential": 308, "constitutions ranked by DFT": 32, "forms that DFT began to relax": 9}, "other_forms": [{"form": "[Ti(H₃PO₄)₂(OH)₂(H₂O)₂]²⁺", "spin": "singlet", "shape": "octahedral", "donors": {"phosphoryl O of H₃PO₄": 2, "OH": 2, "H₂O": 2}, "the_ligands'_movable_protons_are_on": {"phosphoryl O": 6}, "free_energy_above_it_with_no_outer_waters_kJ_per_mol": {"ωB97M-V": 15.1, "PBE0-D3(BJ)": 15.1, "r²SCAN-D4": 16.2, "LC-ωPBE-D3(BJ)": 16.7}}], "B3LYP-D4_harmonic_wavenumbers_cm⁻¹": "42 54 61 74 88 112 126 144 152 166 176 182 195 204 212 220 226 238 243 248 272 278 292 320 327 334 350 354 366 373 378 412 425 428 466 468 480 489 500 538 582 621 653 752 779 789 881 892 905 940 957 969 986 1018 1031 1035 1079 1110 1142 1289 1560 1595 1610 2469 3578 3708 3713 3716 3717 3722 3730 3756 3779 3791 3800", "B3LYP-D4_atoms_Å": "Ti 0.000 0.000 0.000; O 1.076 0.708 -1.366; P 1.181 1.909 -2.335; O 0.121 2.935 -2.074; O 1.130 1.234 -3.749; O 2.634 2.507 -2.253; O -1.631 0.119 -1.022; P -2.769 1.006 -1.484; O -2.307 2.236 -2.276; O -3.721 0.277 -2.480; O -3.549 1.395 -0.185; O 0.355 -1.708 -0.135; O 1.456 0.171 1.445; O -0.263 2.052 0.603; O -1.305 -0.301 1.629; H 1.164 1.833 -4.517; H 2.801 3.125 -1.518; H -1.319 2.545 -2.193; H -4.257 -0.460 -2.129; H -4.333 1.968 -0.290; H 0.368 -2.526 0.392; H 1.775 -0.606 1.937; H 1.501 0.946 2.032; H -1.013 2.288 1.174; H -0.244 2.698 -0.134; H -2.180 0.127 1.607; H -0.961 -0.195 2.533", "its_clusters_with_outer_waters": [{"hydrogen_bonds_given_to_the_outer_waters": 10, "hydrogen_bonds_taken_from_them": 3, "ωB97M-V_charge_on_them_e": 1.0, "B3LYP-D4_bonds_to_the_centre_Å": {"phosphoryl O of H₂PO₄": [1.89], "phosphoryl O of H₃PO₄": [1.927], "OH": [1.744], "H₂O": [2.024, 2.107, 2.175]}, "ωB97M-V_chemical_potential_less_that_with_no_outer_waters_kJ_per_mol": -99.5}], "the_first_cluster's_B3LYP-D4_atoms_Å": "Ti 0.000 0.000 0.000; O 0.200 1.155 -1.482; P -0.426 2.107 -2.528; O -1.625 1.568 -3.233; O 0.689 2.449 -3.569; O -0.822 3.436 -1.766; O -1.813 -0.444 -0.477; P -3.280 -0.335 -0.844; O -3.448 0.100 -2.319; O -4.020 -1.671 -0.684; O -3.992 0.690 0.107; O 0.785 -1.446 -0.578; O 1.728 0.579 0.880; O -0.712 1.734 1.103; O -0.512 -0.901 1.835; H 1.535 2.882 -3.181; H -0.092 3.830 -1.182; H -2.693 0.711 -2.696; H -3.806 -2.232 0.204; H -3.617 1.631 0.075; H 1.247 -2.254 -0.146; H 2.296 -0.109 1.354; H 1.822 1.465 1.323; H -0.798 1.637 2.063; H -1.515 2.228 0.798; H -1.428 -0.691 2.167; H 0.094 -0.857 2.633; O -2.852 3.028 0.087; H -3.261 3.809 0.489; H -2.347 3.334 -0.698; O -3.031 -0.468 2.665; H -3.498 0.139 2.060; H -3.216 -0.153 3.563; O 5.611 -1.109 2.849; H 5.801 -1.246 3.791; H 5.975 -0.230 2.654; O 1.164 4.402 -0.368; H 1.122 5.349 -0.162; H 1.418 3.948 0.473; O -0.155 -3.229 5.150; H -1.079 -3.345 4.876; H 0.278 -4.064 4.914; O -0.814 -3.669 1.666; H -0.669 -2.698 1.725; H -0.778 -3.977 2.586; O 0.977 -1.045 4.008; H 0.958 -0.314 4.645; H 0.584 -1.831 4.469; O -3.530 -2.894 1.426; H -2.634 -3.304 1.414; H -3.434 -2.128 2.040; O 2.719 3.619 -2.508; H 2.296 3.946 -1.677; H 3.409 3.000 -2.222; O 1.898 -3.376 0.679; H 1.094 -3.698 1.137; H 2.352 -2.778 1.321; O 1.982 3.046 1.889; H 1.431 3.216 2.670; H 2.884 3.290 2.157; O 2.963 -1.324 2.173; H 2.406 -1.272 2.985; H 3.906 -1.234 2.455"}], "run_times": ["a search by a learned potential (OrbMol-v2, with a cheap continuum), with single points by B3LYP-D4 in C-PCM water in PySCF (25 atoms): 463 s on 16 vCPUs (AMD EPYC).", "relaxation of the likeliest forms by B3LYP-D4 in C-PCM water, in PySCF, 3 runs (19 to 25 atoms): 240 to 1,378 s each on 8 vCPUs (AMD EPYC, Intel Xeon).", "a search by a learned potential (OrbMol-v2, with a cheap continuum), with single points and forces by B3LYP-D4 in C-PCM water in PySCF, 3 runs (25 to 33 atoms): 480 to 1,579 s each on 16 vCPUs (AMD EPYC, Intel Xeon).", "a search by a learned potential (OrbMol-v2, with a cheap continuum), with single points by B3LYP-D4 in C-PCM water in PySCF, 2 runs (3 to 8 atoms): 18 to 64 s each on 8 vCPUs (AMD EPYC).", "relaxation of the likeliest forms by B3LYP-D4 in C-PCM water, in PySCF, 2 runs (3 to 8 atoms): 17 to 136 s each on 4 vCPUs (AMD EPYC).", "vibrations by B3LYP-D4 in C-PCM water, in PySCF, 2 runs (3 to 8 atoms): 5 to 113 s each on 4 vCPUs (AMD EPYC).", "def2-TZVPD single points in PySCF, in four functionals in SMD water, and in ωB97M-V also in C-PCM and a vacuum, 13 runs (3 to 25 atoms): 11 to 1,650 s each on 4 vCPUs (AMD EPYC, Intel Xeon).", "vibrations by B3LYP-D4 in C-PCM water, in PySCF, 4 runs (22 to 27 atoms): 836 to 1,545 s each on 16 vCPUs (AMD EPYC, Intel Xeon).", "a search for forms with more bound waters by a learned potential (OrbMol-v2, with a cheap continuum), with single points by B3LYP-D4 in C-PCM water in PySCF, 2 runs (25 to 30 atoms): 100 to 113 s each on 8 vCPUs (AMD EPYC, Intel Xeon).", "a search of outer waters by a learned potential (OrbMol-v2, with a cheap continuum), 6 runs (44 to 63 atoms): 655 to 1,801 s each on 32 vCPUs (AMD EPYC, Intel Xeon).", "relaxation with outer waters by B3LYP-D4 in C-PCM water, in PySCF, 5 runs (44 to 58 atoms): 554 to 2,372 s each on 16 vCPUs (AMD EPYC, Intel Xeon).", "a search of outer waters by a learned potential (OrbMol-v2, with a cheap continuum), with a closed-shell stand-in for the centre, 3 runs (58 to 63 atoms): 1,055 to 1,332 s each on 32 vCPUs (AMD EPYC, Intel Xeon).", "def2-TZVPD single points in PySCF, in three functionals in SMD water, 3 runs (58 to 63 atoms): 1,104 to 1,753 s each on 32 vCPUs (AMD EPYC).", "relaxation with outer waters by B3LYP-D4 in C-PCM water, in PySCF, 4 runs (61 to 63 atoms): 673 to 3,478 s each on 32 vCPUs (AMD EPYC).", "vibrations with outer waters by B3LYP-D4 in C-PCM water, in PySCF, 10 runs (44 to 63 atoms): 1,465 to 4,087 s each on 32 vCPUs (AMD EPYC, Intel Xeon).", "def2-TZVPD single points in PySCF, in three functionals in SMD water, 3 runs (44 atoms): 518 to 603 s each on 16 vCPUs (Intel Xeon).", "relaxation of the likeliest forms by B3LYP-D4 in C-PCM water, in PySCF (30 atoms): 1,301 s on 16 vCPUs (AMD EPYC).", "def2-TZVPD single points in PySCF, in four functionals in SMD water, and in ωB97M-V also in C-PCM and a vacuum, 3 runs (27 atoms): 811 to 953 s each on 8 vCPUs (AMD EPYC)."]}